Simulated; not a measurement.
{"formula": "Ca4ScIn5", "space_group": "P4/mmm", "property": "relaxed structure and formation energy", "method": {"name": "r²SCAN", "program": "dft", "known_error": "On alloys and other crystals with few anions or none in our tests, it missed measured formation enthalpies by 0.05 eV per atom and volumes by 1.5% on average. Its competing phases and elements may have used any of our builds. Put on one zero, their energies agreed within 0.13 meV per atom in nine of ten, but about one magnetic run in fifty ended in another state."}, "notes": ["A learned potential took the relaxation's first steps, and DFT finished it. No distortion of lower symmetry was looked for, except any that an order of spins or orbitals brings, so the crystal may be unstable against one.", "The hull is built from a list of measured and predicted phases of these elements, in the same method. Most of those were relaxed by a learned potential and then loosely by DFT, which in a few left the potential's cell as it was.", "In our tests the cohesive energies of 22 transition metals missed by 0.4 eV per atom on average, and a compound carries its elements' errors in proportion.", "The states at the Fermi level are averaged over about 0.1 eV.", "A label such as Ca1 counts that element's sites, in the structure's order.", "The formation energy is relative to fcc Ca, hcp Sc (ferromagnetic in r²SCAN, unlike the real metal; the moments lower that metal by about 40 meV per Sc atom) and tetragonal In.", "Our list of phases has no other structure of this formula, so none was compared."], "values": {"formation_energy_eV_per_atom": -0.56, "energy_above_hull_meV_per_atom": 20, "cohesive_energy_eV_per_atom": 3.0, "band_gap_eV": 0.0, "states_at_fermi_level_per_eV_per_atom": 0.44, "unenhanced_sommerfeld_coefficient_mJ_per_K2_per_mol_of_atoms": 1.04, "density_g_per_cm3": 4.8, "volume_Å3_per_atom": 26.99, "magnetic_order": "none", "dimensions_of_bonding": 3, "is_polar": false, "nearest_neighbours_Å": {"Sc–In": 3.11, "Ca–In": 3.31}, "neighbours": {"Ca1": "8 In (4 at 3.31 and 4 at 3.34 Å), 1 Sc at 3.65 Å and 4 Ca at 3.76 Å", "Ca2": "8 In at 3.31 Å and 4 Ca at 3.76 Å", "Sc": "8 In at 3.11 Å and 2 Ca at 3.65 Å", "In1": "8 Ca at 3.31 Å", "In2": "4 Sc at 3.11 Å, 1 In at 3.24 Å and 4 Ca at 3.34 Å", "In3": "8 Ca at 3.31 Å"}, "shortest_distances_of_other_pairs_Å": {"Sc–Sc": 3.76}, "lowest_mixture_of_other_formulas": [{"formula": "CaIn", "space_group": "I4/mmm", "share_of_atoms": 0.8, "formation_energy_eV_per_atom": -0.586, "structure_is_from": "the Materials Project"}, {"formula": "ScIn", "space_group": "P4/mmm", "share_of_atoms": 0.2, "formation_energy_eV_per_atom": -0.556, "structure_is_from": "the Materials Project"}], "energy_above_that_mixture_meV_per_atom": 20}, "structure": {"cell": {"a": 3.759, "c": 19.101}, "sites": [["Ca", "2g", 0, 0, 0.1908], ["Ca", "2g", 0, 0, 0.3967], ["Sc", "1a", 0, 0, 0], ["In", "1d", 0.5, 0.5, 0.5], ["In", "2h", 0.5, 0.5, 0.0849], ["In", "2h", 0.5, 0.5, 0.2938]], "relaxed_in": "r²SCAN", "before_relaxation": {"source": "a calculated one from the Alexandria database", "space_group": "P4/mmm", "cell": {"a": 3.784, "c": 19.043}, "sites": [["Ca", "2g", 0, 0, 0.1921], ["Ca", "2g", 0, 0, 0.3967], ["Sc", "1a", 0, 0, 0], ["In", "1d", 0.5, 0.5, 0.5], ["In", "2h", 0.5, 0.5, 0.0865], ["In", "2h", 0.5, 0.5, 0.2944]]}}, "notes_on_the_results": {"notes": ["No lower state came from starting with parallel or opposed spins. The first, coarse run had moments, which died in the relaxation."]}, "run_times": {"relaxation_and_ground_state": ["The learned potential PET-MAD, first guess at the structure, which DFT may not use (10 atoms): 11 s on 4 vCPUs (Intel Xeon).", "r²SCAN single point, 8 runs (10 atoms): from 5 s (128 k-points, light settings) to 22 s (128 k-points, spin-polarised, light settings) on 4 vCPUs (AMD EPYC), summing to 1.8 min.", "r²SCAN single point, 3 runs (20 atoms, spin-polarised, light settings): from 12 s (81 k-points) to 16 s (98 k-points) on 16 vCPUs (AMD EPYC), summing to 43 s.", "r²SCAN relaxation, 2 runs (10 atoms, 144 k-points, spin-polarised, 5 steps): 16 s each on 16 vCPUs (AMD EPYC).", "r²SCAN single point with band energies (10 atoms, 162 k-points, bands at 100 k-points): 13 s on 16 vCPUs (AMD EPYC).", "Together these used 32 vCPU-minutes."]}}